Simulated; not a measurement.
{"formula": "Ti6CO2", "space_group": "P-31m", "property": "Raman spectrum", "method": {"name": "harmonic modes at Γ, from force constants by perturbation theory in r²SCAN", "program": "The DFT code, with our own scripts for the modes and their symmetries", "known_error": "In our tests on 8 metals, half of 23 measured Raman lines were met within 2.1%, but three were 13 to 15% off."}, "notes": ["Only a few kinds of bond are examined in naming a mode's motion, so it may also stretch others.", "The lines' areas aren't calculated.", "The k-points can move a metal's low modes far: in our tests a denser mesh raised one by half in one metal, and made a large imaginary one real in another."], "caution": "Some of these results are doubtful; see the notes after them.", "structure": {"cell": {"a": 5.185, "c": 4.782}, "sites": [["Ti", "6k", 0.3338, 0, 0.2456], ["C", "1a", 0, 0, 0], ["O", "2d", "1/3", "2/3", 0.5]], "relaxed_in": "r²SCAN", "starting_structure": "a calculated one, made by putting other elements into a structure from the Materials Project or the Crystallography Open Database and relaxing it with the learned potential PET-OMat"}, "values": {"lines_allowed_by_symmetry": 6, "strongest_line_cm-1": null, "strongest_line_percent_of_area": null, "strongest_line_efficiency_1e-9_per_cm_per_sr": null, "total_efficiency_1e-9_per_cm_per_sr": null, "lines": [{"frequency_cm-1": 172, "symmetry": "Eg", "kinetic_energy_and_motion": "Ti 95%"}, {"frequency_cm-1": 200, "symmetry": "Eg", "kinetic_energy_and_motion": "Ti 97%"}, {"frequency_cm-1": 248, "symmetry": "Eg", "kinetic_energy_and_motion": "Ti 98%"}, {"frequency_cm-1": 250, "symmetry": "A1g", "kinetic_energy_and_motion": "Ti 100%"}, {"frequency_cm-1": 375, "symmetry": "A1g", "kinetic_energy_and_motion": "Ti 100%"}, {"frequency_cm-1": 476, "symmetry": "Eg", "kinetic_energy_and_motion": "O 90%; stretches Ti–O"}], "optical_modes_by_where_symmetry_allows_them": {"Raman": "2A1g + 4Eg", "infrared": "3A2u + 4Eu", "neither Raman nor infrared": "A1u + 2A2g"}}, "ground_state": {"method": "r²SCAN", "program": "dft", "energy_above_hull_meV_per_atom": 53, "magnetic_order": "none"}, "notes_on_the_results": {"notes": ["In r²SCAN the crystal has no gap, so any laser would be in resonance.", "A separate calculation of its harmonic spectrum, by frozen waves, found no imaginary mode at its own wavevectors.", "The remaining notes are on the crystal's structure and ground state.", "Another structure of this formula, one from Alexandria in space group Pnnm, lies 23 meV per atom below the crystal."]}, "run_times": {"this_property": ["r²SCAN DFPT Γ-point phonons with their ground state (9 atoms, 1,100 k-points): 9.1 min on 16 vCPUs (Intel Xeon)."]}}